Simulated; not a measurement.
{"material": "amorphous SiO₂/largely crystalline HfO₂ with an oxide layer of 75% B and 25% P", "family": "dipole layers between amorphous silica and largely crystalline hafnia", "design": {"dopant": "P", "codopant": "B", "share": 75}, "added_cations_1e14_per_cm2": {"B": 5.44, "P": 1.81}, "method": "Learned potentials made this structure. NEP89 quenched the two films, and PET-MAD relaxed them, and then, with every mass set to 25 u, melted the middle of the stack at 5000 K, held it at 3200 K for 4.5 ps, cooled it to 1400 K in 9 ps and then to 100 K, and relaxed it. r²SCAN at 500 eV (PAW, Γ point, dipole correction) then relaxed it for up to 12 steps, towards 0.12 eV/Å. Atoms tagged 0 stayed where the potentials put them, and those tagged 2 moved as one body. The undoped stacks' and crystalline oxides' values were calculated beforehand in the DFT code, with the same PAW files. A threshold shift is the vacuum step of a blank, which is the same stack with a layer of HfO₂, less this stack's. In trials with P alone, no chain of bonds joined the silica to the hafnia in 3 of 16 cells. The shift of such a cell is that of two separate faces with the oxide between them, and not of a bonded gate stack.", "check_against_measurements": "This method missed its check: for six elements, differences between mean shifts were 0.32 V off, where 0.25 was allowed and predicting no change gives 0.44. That supports a large change's direction, and not its size. The other quantities are unchecked. No measured shift was compared for B. No measured shift was compared for P.", "limits": "There is no silicon channel, gate metal or fixed charge, and the layer was put at the interface by hand. The potentials have no explicit long-range electrostatics. PET-MAD's energies favour large dipoles more than r²SCAN's do, so it probably exaggerates differences between layers. The slab's free faces can set its gap. The melt's height is fixed by an assumed volume for each oxide, which the added thickness mostly repeats.", "note": "This is one small glass. Its step scatters from glass to glass by 0.6 to 1.2 V, depending on the layer, so only the mean of many is a prediction. A state's shares are as the DFT code divides it among the atoms, and another division would give other shares.", "zero_of_the_shifts": "The blank only adds HfO₂ to HfO₂, which should shift nothing, yet its vacuum step lies 0.26 ± 0.05 V from that of the stack with no layer, for an unknown cause. So the zero of these shifts is unsure by about that much, and those from the blank were mostly more negative than the measured ones.", "threshold_shift_of_all_cells_V": {"mean": -0.31, "standard_error": 0.099, "cells": 124, "mean_from_the_stack_with_no_layer": -0.061}, "r2SCAN": {"vacuum_step_hafnia_less_silica_eV": -2.006, "slab_gap_eV": 3.451, "highest_filled_state_shares": {"Si": 0.03, "O": 0.96, "Hf": 0.01, "B": 0.0, "P": 0.0}, "lowest_empty_state_shares": {"Si": 0.0, "O": 0.44, "Hf": 0.56, "B": 0.0, "P": 0.0}, "threshold_shift_V": 0.846, "largest_force_left_eV_per_angstrom": 0.637, "dopants": {"B": {"effective_coordination_number": 2.97, "oxygen_bond_angstrom": 1.37, "share_of_its_oxygens_on_Si": 0.35, "share_of_its_oxygens_on_Hf": 0.47}, "P": {"effective_coordination_number": 3.97, "oxygen_bond_angstrom": 1.53, "share_of_its_oxygens_on_Si": 0.0, "share_of_its_oxygens_on_Hf": 0.75}}, "Si_O_Si_bridges": 44, "oxygens_on_one_Si": 8, "O_O_bonds": 0}, "structure_from_the_learned_potentials": {"cell_angstrom": [10.5, 10.5, 29.0], "elements": "Si Si O O Si O Si O Si Si O O O O O O Si O O Si O O Si O O O O O Si O O O O Si O O Si Si O O Si O Si Si O O Si Si O O O O O O Si O O O O O O O Si O O Si O Si Si O O Si O O O O O O Hf O Hf O O O Hf O O O O O O O Hf O O Hf O O O Hf O Hf Hf Hf Hf O Hf O Hf Hf O Hf O O O O O Hf O O Hf Hf O O Hf Hf O O O O O O O O O Hf Hf O O O Hf O Hf Hf B O P B P O B O O O O O O O B B O O B O O O", "tags": "0101000011100001110111100100111111100110000111000101011000111001111011102221111221112111112212221111212212212112212121122121211112111222112111121111111111111111111111", "positions_angstrom": [[4.026, 0.804, 5.983], [8.912, 4.22, 10.486], [7.85, 9.579, 5.137], [6.344, 7.446, 10.007], [6.425, 9.243, 5.895], [7.815, 1.216, 8.351], [9.622, 6.257, 5.812], [5.628, 2.714, 8.63], [4.766, 7.99, 9.982], [2.72, 2.454, 10.554], [1.742, 5.423, 11.586], [0.784, 2.546, 5.292], [5.471, 4.987, 5.343], [0.204, 5.222, 5.112], [9.85, 6.064, 7.431], [4.624, 7.48, 8.403], [7.016, 2.242, 9.3], [1.922, 9.884, 9.371], [6.724, 6.075, 7.404], [5.93, 6.493, 8.723], [10.193, 4.608, 9.578], [3.463, 3.797, 10.031], [1.132, 2.729, 13.358], [9.876, 7.841, 5.465], [8.093, 5.905, 5.303], [4.76, 9.51, 10.453], [2.8, 4.302, 5.231], [1.184, 4.244, 7.305], [8.178, 6.615, 12.455], [6.718, 1.489, 10.682], [1.635, 6.172, 9.038], [1.979, 1.925, 9.211], [7.017, 7.889, 15.881], [4.648, 3.968, 8.932], [7.859, 3.597, 9.442], [3.598, 0.368, 7.516], [8.024, 10.09, 8.26], [2.092, 6.618, 10.539], [5.545, 5.148, 9.515], [4.524, 2.376, 5.827], [1.084, 0.961, 5.595], [5.212, 10.276, 5.511], [9.383, 9.387, 5.707], [8.944, 9.351, 11.21], [1.367, 4.316, 13.643], [3.944, 1.463, 10.87], [1.238, 4.073, 5.693], [2.177, 0.593, 8.305], [4.113, 4.438, 7.484], [5.409, 0.345, 12.624], [6.049, 7.687, 5.496], [3.636, 7.096, 10.733], [2.629, 0.649, 5.114], [8.366, 9.487, 9.7], [6.908, 0.886, 12.167], [6.734, 9.429, 7.497], [9.28, 9.691, 7.312], [1.032, 0.646, 7.183], [9.307, 3.028, 11.498], [1.772, 2.48, 11.869], [1.234, 7.918, 10.95], [10.432, 10.447, 5.014], [4.257, 4.004, 5.926], [7.92, 10.136, 12.173], [8.277, 5.415, 11.346], [1.441, 9.507, 10.892], [10.445, 10.049, 11.261], [0.467, 5.274, 8.325], [4.176, 0.038, 11.564], [8.963, 7.841, 11.725], [2.65, 9.997, 11.925], [6.55, 6.152, 5.81], [5.509, 9.82, 23.174], [7.974, 8.401, 21.832], [2.959, 9.944, 23.288], [2.028, 8.534, 14.954], [2.216, 1.155, 16.834], [0.106, 1.079, 21.275], [0.61, 4.042, 17.257], [10.482, 9.971, 23.331], [9.81, 1.397, 22.978], [0.656, 6.621, 19.737], [0.189, 8.429, 21.262], [6.646, 7.001, 12.88], [9.577, 4.734, 22.845], [8.934, 7.812, 17.905], [9.977, 8.221, 15.353], [7.37, 6.427, 19.883], [3.849, 2.704, 19.403], [0.392, 4.726, 21.204], [3.07, 6.601, 23.215], [7.998, 4.549, 21.661], [2.597, 1.151, 18.772], [0.574, 3.06, 23.124], [8.443, 6.427, 23.306], [6.73, 10.005, 21.605], [9.57, 10.202, 18.972], [1.195, 2.348, 19.613], [5.325, 5.016, 21.133], [7.894, 4.65, 19.256], [5.538, 1.345, 21.369], [4.09, 4.785, 19.348], [4.213, 8.283, 22.726], [1.903, 3.056, 21.599], [4.119, 8.583, 19.358], [2.726, 8.31, 21.312], [1.615, 10.007, 21.681], [9.952, 4.615, 18.987], [4.265, 1.097, 22.978], [9.751, 1.629, 19.218], [1.777, 4.719, 18.891], [9.636, 8.076, 22.883], [0.383, 6.486, 23.187], [5.31, 8.448, 20.995], [2.804, 4.848, 21.371], [6.003, 1.679, 17.288], [5.791, 1.787, 23.986], [6.432, 3.857, 16.506], [5.465, 8.353, 18.036], [8.661, 3.006, 23.687], [6.939, 6.375, 21.788], [5.826, 1.68, 19.271], [8.049, 0.917, 22.257], [6.861, 10.333, 19.57], [4.333, 4.984, 22.88], [8.669, 6.463, 15.777], [7.663, 0.115, 16.632], [4.313, 0.179, 19.077], [10.095, 2.349, 17.437], [3.49, 3.061, 23.049], [1.829, 9.853, 19.548], [3.56, 6.694, 19.48], [4.417, 4.978, 17.338], [5.562, 6.813, 23.162], [2.743, 1.192, 21.457], [1.697, 6.511, 21.617], [5.669, 6.99, 14.572], [7.873, 5.077, 17.342], [6.022, 4.34, 23.666], [7.981, 2.478, 19.68], [0.034, 8.486, 18.909], [4.66, 3.418, 15.49], [7.304, 8.994, 17.674], [6.851, 2.854, 22.747], [1.59, 1.008, 15.626], [7.726, 2.016, 13.017], [3.767, 4.562, 15.962], [1.692, 5.462, 12.957], [0.749, 8.908, 15.73], [8.918, 6.199, 13.831], [7.149, 1.353, 16.523], [1.917, 6.634, 13.609], [10.065, 2.301, 13.544], [3.995, 7.928, 13.873], [3.956, 5.777, 15.077], [7.623, 2.427, 15.847], [1.816, 1.85, 14.568], [0.662, 10.454, 15.475], [0.598, 5.208, 19.564], [2.702, 7.634, 14.1], [1.11, 8.662, 17.223], [6.042, 3.851, 18.816], [9.001, 2.458, 12.705], [6.708, 5.357, 15.188], [10.287, 5.445, 16.279], [2.344, 4.118, 16.222]]}, "structure_after_r2SCAN": {"cell_angstrom": [10.5, 10.5, 29.0], "elements": "Si Si O O Si O Si O Si Si O O O O O O Si O O Si O O Si O O O O O Si O O O O Si O O Si Si O O Si O Si Si O O Si Si O O O O O O Si O O O O O O O Si O O Si O Si Si O O Si O O O O O O Hf O Hf O O O Hf O O O O O O O Hf O O Hf O O O Hf O Hf Hf Hf Hf O Hf O Hf Hf O Hf O O O O O Hf O O Hf Hf O O Hf Hf O O O O O O O O O Hf Hf O O O Hf O Hf Hf B O P B P O B O O O O O O O B B O O B O O O", "tags": "0101000011100001110111100100111111100110000111000101011000111001111011102221111221112111112212221111212212212112212121122121211112111222112111121111111111111111111111", "positions_angstrom": [[4.026, 0.804, 5.983], [8.944, 4.196, 10.403], [7.85, 9.579, 5.137], [6.338, 7.49, 9.968], [6.425, 9.243, 5.895], [7.815, 1.216, 8.351], [9.622, 6.257, 5.812], [5.628, 2.714, 8.63], [4.776, 8.06, 9.909], [2.721, 2.492, 10.517], [1.824, 5.51, 11.624], [0.784, 2.546, 5.292], [5.471, 4.987, 5.343], [0.204, 5.222, 5.112], [9.85, 6.064, 7.431], [4.622, 7.492, 8.358], [7.026, 2.258, 9.273], [1.948, 9.887, 9.373], [6.724, 6.075, 7.404], [5.92, 6.503, 8.711], [10.269, 4.518, 9.557], [3.458, 3.835, 10.009], [1.137, 2.779, 13.283], [9.876, 7.841, 5.465], [8.093, 5.905, 5.303], [4.776, 9.59, 10.364], [2.8, 4.302, 5.231], [1.184, 4.244, 7.305], [8.368, 6.616, 12.316], [6.75, 1.528, 10.674], [1.606, 6.208, 9.055], [1.994, 1.934, 9.188], [7.385, 7.698, 15.777], [4.659, 3.979, 8.924], [7.878, 3.613, 9.359], [3.598, 0.368, 7.516], [8.024, 10.09, 8.26], [2.11, 6.677, 10.532], [5.55, 5.163, 9.516], [4.524, 2.376, 5.827], [1.084, 0.961, 5.595], [5.212, 10.276, 5.511], [9.383, 9.387, 5.707], [9.003, 9.425, 11.19], [1.451, 4.33, 13.622], [3.955, 1.528, 10.878], [1.238, 4.073, 5.693], [2.177, 0.593, 8.305], [4.113, 4.438, 7.484], [5.441, 0.358, 12.585], [6.049, 7.687, 5.496], [3.649, 7.191, 10.694], [2.629, 0.649, 5.114], [8.384, 9.524, 9.705], [6.936, 0.914, 12.146], [6.734, 9.429, 7.497], [9.28, 9.691, 7.312], [1.032, 0.646, 7.183], [9.258, 3.02, 11.451], [1.733, 2.512, 11.796], [1.253, 7.963, 10.987], [10.432, 10.447, 5.014], [4.257, 4.004, 5.926], [7.978, 10.186, 12.173], [8.355, 5.467, 11.174], [1.478, 9.546, 10.9], [10.495, 10.13, 11.254], [0.467, 5.274, 8.325], [4.212, 0.087, 11.516], [9.075, 7.905, 11.659], [2.709, 10.019, 11.912], [6.55, 6.152, 5.81], [5.775, 9.919, 23.006], [8.241, 8.5, 21.663], [3.225, 10.043, 23.119], [2.213, 8.712, 14.673], [2.341, 1.196, 16.693], [0.379, 1.186, 21.094], [0.995, 3.952, 17.01], [10.748, 10.071, 23.162], [10.077, 1.496, 22.809], [1.184, 6.785, 19.443], [0.452, 8.475, 21.072], [6.851, 6.955, 12.818], [9.844, 4.834, 22.676], [9.351, 7.776, 17.783], [10.25, 8.168, 15.222], [7.67, 6.486, 19.695], [4.179, 2.8, 19.128], [0.63, 4.858, 21.177], [3.336, 6.7, 23.046], [8.265, 4.648, 21.492], [2.876, 1.26, 18.594], [0.84, 3.159, 22.955], [8.71, 6.526, 23.137], [6.996, 10.104, 21.436], [9.757, 10.252, 18.748], [1.499, 2.509, 19.412], [5.613, 5.083, 20.964], [8.316, 4.74, 19.107], [5.804, 1.444, 21.2], [4.476, 4.885, 19.084], [4.48, 8.383, 22.557], [2.17, 3.155, 21.43], [4.542, 8.64, 19.149], [2.992, 8.41, 21.143], [1.881, 10.106, 21.512], [10.422, 4.857, 18.698], [4.532, 1.196, 22.81], [10.047, 1.654, 19.112], [2.234, 4.864, 18.512], [9.902, 8.175, 22.714], [0.65, 6.586, 23.018], [5.619, 8.52, 20.842], [3.07, 4.948, 21.202], [6.705, 1.594, 17.224], [6.057, 1.887, 23.818], [7.005, 3.713, 16.342], [5.871, 8.388, 17.857], [8.927, 3.106, 23.518], [7.206, 6.475, 21.619], [6.127, 1.73, 19.092], [8.315, 1.016, 22.088], [7.126, 10.437, 19.45], [4.599, 5.084, 22.711], [9.067, 6.356, 15.554], [8.093, -0.066, 16.258], [4.577, 0.245, 18.848], [10.336, 2.373, 17.328], [3.756, 3.16, 22.88], [1.992, 10.047, 19.392], [3.973, 6.781, 19.323], [4.662, 5.258, 17.068], [5.828, 6.912, 22.993], [3.01, 1.292, 21.288], [1.963, 6.61, 21.448], [5.969, 6.769, 14.512], [8.33, 5.028, 17.168], [6.288, 4.439, 23.497], [8.37, 2.622, 19.587], [0.373, 8.62, 18.752], [5.106, 3.2, 15.786], [7.728, 8.899, 17.416], [7.117, 2.953, 22.578], [1.669, 1.033, 15.51], [7.714, 2.059, 13.013], [4.196, 4.425, 15.832], [1.847, 5.48, 12.991], [0.981, 8.945, 15.57], [9.23, 6.154, 13.605], [7.711, 1.218, 16.299], [2.215, 6.567, 13.727], [10.065, 2.412, 13.513], [4.282, 7.794, 14.139], [4.455, 5.285, 14.628], [8.153, 2.293, 15.608], [1.846, 1.875, 14.455], [0.741, 10.48, 15.386], [1.108, 5.507, 18.965], [2.953, 7.625, 14.136], [1.438, 8.693, 17.033], [6.42, 3.935, 18.575], [8.984, 2.503, 12.682], [7.162, 5.172, 15.001], [10.693, 5.325, 15.994], [2.766, 3.974, 16.033]]}, "run_times": ["melt and quench of 2 cells with the learned potential PET-MAD, 64 runs (166 atoms): 1,981 to 5,864 s each on 4 vCPUs (AMD EPYC, Intel Xeon).", "r²SCAN relaxation, 127 runs (166 atoms): 99 to 917 s each on 16 vCPUs (AMD EPYC, Intel Xeon).", "HSE06 single point, 4 runs (166 atoms): 399 to 1,049 s each on 16 vCPUs (AMD EPYC, Intel Xeon)."]}